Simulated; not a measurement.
{"formula": "AgTa3S6", "space_group": "P6_3/mcm", "property": "optical response and colour of a metal", "method": {"name": "r²SCAN", "program": "dft", "known_error": "In our tests on 21 metals, its reflectance near 633 nm missed the measured one by 4 percentage points in the median, but by 19 to 28 in copper, TiN and AuAl₂, and in an earlier test by 38 in VN."}, "notes": ["The spectrum is that of independent particles, without local fields or spin–orbit coupling. The free electrons' damping isn't calculated, but taken as 0.1 eV. The transitions between bands are smeared by 0.1 eV, and their lifetimes, which would smooth peaks and dips, are left out.", "A reflectance is a flat surface's at normal incidence, and the colour is that of its mirror reflection in daylight. They and ε are means over polarisations. The film is free-standing and has that mean ε, and the sunlight is AM1.5G. The sphere is far smaller than the wavelength, and a value for a range is a mean over photon energy.", "The lowest plasmon is taken as the first energy at which ε₁ rises through zero with an ε₂ under 2, or under 5 if that zero is sharp. The strongest peak of energy loss can lie far higher."], "values": {"unscreened_plasma_energy_of_free_electrons_eV": 2.71, "least_unscreened_plasma_energy_over_polarisations_eV": 0.84, "polarisation_of_plasmon_and_onset": "across c", "lowest_plasmon_eV": 1.07, "interband_onset_eV": null, "width_of_clear_window_above_plasmon_eV": 0.88, "reflectance_percent": {"450 nm": 32, "550 nm": 28, "633 nm": 24, "650 nm": 24}, "permittivity_at_633_nm": {"ε1": 8.5, "ε2": 1.5}, "interband_ε2": {"0.5 eV": 3.6, "0.75 eV": 1.8, "1 eV": 1.5, "1.25 eV": 1.7, "1.5 eV": 1.8, "2 eV": 1.5, "3 eV": 7.9, "5 eV": 8.4}, "colour_CIELAB": {"L*": 59, "a*": -1, "b*": -6, "C*": 6}, "sunlight_absorbed_by_an_opaque_piece_percent": 70, "daylight_through_a_10_nm_film_percent": 65, "width_of_hyperbolic_range_eV": 0.71, "absorption_of_a_small_sphere_in_water_um2_per_um3": {"400 to 700 nm": 4.5, "700 to 1350 nm": 6.8}, "mean_interband_ε2_from_800_to_2500_nm": 1.9}, "structure": {"cell": {"a": 5.819, "c": 13.523}, "sites": [["Ag", "2b", 0, 0, 0], ["Ta", "2a", 0, 0, 0.25], ["Ta", "4c", "1/3", "2/3", 0.25], ["S", "12k", 0.3379, 0, 0.1361]], "relaxed_in": "r²SCAN", "starting_structure": "a guess, made by putting other elements into another crystal's structure, and relaxing or resizing it with learned potentials"}, "ground_state": {"method": "r²SCAN", "program": "dft", "energy_above_hull_meV_per_atom": 8, "magnetic_order": "none"}, "notes_on_the_results": {"notes": ["The free electrons' plasma energy is 2.71 eV (3.3 across c and 0.8 along c). The plasmon is given for light polarised across c, where the crystal conducts best. With the transitions between bands, the lowest plasmon lies at 1.07 eV, where that polarisation's ε₁ rises through zero and ε₂, with the free electrons' part, is 1.1. By axis, the lowest plasmons are: 1.07 eV across c and none under 8 eV (a zero at 0.20 eV is too damped) along c.", "Up to 8 eV, the mean ε₂ of the transitions between bands has local peaks of 8.3 at 3.3 eV and 12 at 5.5 eV. For light polarised across c, the ε₂ of the transitions between bands is already over 1 at 0.3 eV, the lowest energy that is looked at, so no onset is given. But it falls under 1 higher up. Counting only energies below 5 eV, it stays there longest from 0.74 eV, and that stretch ends at 1.95 eV. It stays under 1 from the plasmon up to 1.95 eV, which is a clear window of 0.88 eV.", "At 633 nm, depending on the polarisation, it reflects 26% across c and 22% along c, a contrast of 4 points.", "Between 0.5 and 5 eV, a small sphere of it in water absorbs with its most prominent peak at 0.94 eV, where its cross-section for each volume is 44 μm² per μm³ and ε is −3.3 + 1.5i for the polarisation that absorbs most. The sphere's plasmon needs ε₁ near −3.5 and a small ε₂.", "From 0.3 eV, the lowest energy that is looked at, to 1.01 eV the crystal is hyperbolic: ε₁ is negative for one polarisation and positive for another, and in both larger in size than ε₂. The loss matters least at 0.80 eV, where ε is −8.5 + 2.7i across c and 9.1 + 3.5i along c. Its upper end is set by the negative ε₁, and just beyond it ε is −1.1 + 1.2i across c."]}, "run_times": {"this_property": ["r²SCAN single point with independent-particle optics (20 atoms, 256 k-points, 240 bands, k·p interpolation between the k-points): 47 s on 16 vCPUs (AMD EPYC)."]}}